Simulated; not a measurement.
{"formula": "CaMg2Bi2", "space_group": "P-3m1", "property": "the gap and the moments in a hybrid functional", "method": {"name": "a hybrid functional, starting from the crystal as relaxed in r²SCAN+rVV10", "program": "dft", "settings": {"hybrid": "r2SCAN0"}, "run_in": "r²SCAN0", "as_run": ["The DFT code calculated the crystal as relaxed in r²SCAN+rVV10, with no atom moved, in r²SCAN0, which has 25% exact exchange at every range, with the rest of exchange and correlation from r²SCAN."], "in_general": "Bands and any moments are made self-consistent in the hybrid from the ground state's magnetic order, with atoms held and without spin–orbit coupling. The less a crystal screens, the more exact exchange it needs. In our tests against 125 nonmagnetic solids' measured gaps, HSE06 was mostly nearer where PBE0 gave under 5 eV, which averaged 0.5 too wide. PBE0 was nearer above. Beyond 6.5 eV both fell short. The DFT code gives the levels and the moments, and our own scripts find the band edges among them.", "caveats": ["Spin–orbit coupling, which is left out, may narrow this gap. In our tests on 266 insulators with bismuth, pooled over methods from PBE and r²SCAN to hybrids and G₀W₀, it took 0.45 eV off the gap in the median, and up to 1.7."]}, "notes": ["The DFT code calculated the crystal as relaxed in r²SCAN+rVV10, with no atom moved, in r²SCAN0, which has 25% exact exchange at every range, with the rest of exchange and correlation from r²SCAN."], "values": {"band_gap_by_r²SCAN0_in_eV": 2.03}, "structure": {"cell": {"a": 4.735, "c": 7.652}, "sites": [["Ca", "1a", 0, 0, 0], ["Mg", "2d", "1/3", "2/3", 0.3715], ["Bi", "2d", "1/3", "2/3", 0.7591]], "relaxed_in": "r²SCAN+rVV10", "starting_structure": "a measured one from the Crystallography Open Database"}, "notes_on_the_results": {"notes": ["Band gap (r²SCAN0): 2.03 eV, direct, at Γ. Spin–orbit coupling, which is left out, may narrow this gap. In our tests on 266 insulators with bismuth, pooled over methods from PBE and r²SCAN to hybrids and G₀W₀, it took 0.45 eV off the gap in the median, and up to 1.7. r²SCAN+rVV10's own gap is 1.05 eV, from Γ to M, and its least direct gap is 1.15 eV."]}, "run_times": {"this_calculation": ["r²SCAN0 single point (5 atoms, 144 k-points): 25 s on 16 vCPUs (AMD EPYC)."]}}